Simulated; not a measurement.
{"material": "amorphous SiO₂/largely crystalline HfO₂ with an oxide layer of 75% Mg and 25% Ga", "family": "dipole layers between amorphous silica and largely crystalline hafnia", "design": {"dopant": "Ga", "codopant": "Mg", "share": 75}, "added_cations_1e14_per_cm2": {"Ga": 1.81, "Mg": 5.44}, "method": "Learned potentials made this structure. NEP89 quenched the two films, and PET-MAD relaxed them, and then, with every mass set to 25 u, melted the middle of the stack at 5000 K, held it at 3200 K for 4.5 ps, cooled it to 1400 K in 9 ps and then to 100 K, and relaxed it. r²SCAN at 500 eV (PAW, Γ point, dipole correction) then relaxed it for up to 12 steps, towards 0.12 eV/Å. Atoms tagged 0 stayed where the potentials put them, and those tagged 2 moved as one body. The undoped stacks' and crystalline oxides' values were calculated beforehand in the DFT code, with the same PAW files. A threshold shift is the vacuum step of a blank, which is the same stack with a layer of HfO₂, less this stack's.", "check_against_measurements": "This method missed its check: for six elements, differences between mean shifts were 0.32 V off, where 0.25 was allowed and predicting no change gives 0.44. That supports a large change's direction, and not its size. The other quantities are unchecked. No measured shift was compared for Ga.", "limits": "There is no silicon channel, gate metal or fixed charge, and the layer was put at the interface by hand. The potentials have no explicit long-range electrostatics. PET-MAD's energies favour large dipoles more than r²SCAN's do, so it probably exaggerates differences between layers. The slab's free faces can set its gap. The melt's height is fixed by an assumed volume for each oxide, which the added thickness mostly repeats.", "note": "This is one small glass. Its step scatters from glass to glass by 0.6 to 1.2 V, depending on the layer, so only the mean of many is a prediction. A state's shares are as the DFT code divides it among the atoms, and another division would give other shares.", "zero_of_the_shifts": "The blank only adds HfO₂ to HfO₂, which should shift nothing, yet its vacuum step lies 0.26 ± 0.05 V from that of the stack with no layer, for an unknown cause. So the zero of these shifts is unsure by about that much, and those from the blank were mostly more negative than the measured ones. This layer's mean shift is negative from the blank and positive from the stack with no layer, so the calculation doesn't show which way it moves a threshold.", "threshold_shift_of_all_cells_V": {"mean": -0.257, "standard_error": 0.077, "cells": 128, "mean_from_the_stack_with_no_layer": 0.007}, "r2SCAN": {"vacuum_step_hafnia_less_silica_eV": -1.929, "slab_gap_eV": 3.736, "highest_filled_state_shares": {"Si": 0.04, "O": 0.94, "Hf": 0.0, "Mg": 0.02, "Ga": 0.0}, "lowest_empty_state_shares": {"Si": 0.0, "O": 0.39, "Hf": 0.61, "Mg": 0.0, "Ga": 0.0}, "threshold_shift_V": 0.662, "largest_force_left_eV_per_angstrom": 0.079, "dopants": {"Ga": {"effective_coordination_number": 3.82, "oxygen_bond_angstrom": 1.857, "share_of_its_oxygens_on_Si": 0.57, "share_of_its_oxygens_on_Hf": 0.29}, "Mg": {"effective_coordination_number": 4.07, "oxygen_bond_angstrom": 1.987, "share_of_its_oxygens_on_Si": 0.6, "share_of_its_oxygens_on_Hf": 0.5}}, "Si_O_Si_bridges": 39, "oxygens_on_one_Si": 18, "O_O_bonds": 0}, "structure_from_the_learned_potentials": {"cell_angstrom": [10.5, 10.5, 28.0], "elements": "Si O Si O O O O O O Si O O Si O O O Si O O O Si O O O Si O O O O O Si O Si Si Si Si Si Si O O O O O Si Si O O O Si O O Si O Si Si O O Si O Si O O O O Si O O O O O Si O O O O Hf O O O O Hf O O Hf O Hf Hf O O O O O Hf O Hf O Hf O Hf Hf Hf O Hf O Hf O Hf O Hf O O Hf O O Hf O Hf O O O O O O Hf Hf Hf Hf O O O O Hf O O O O O O O O O Hf O O O Mg Ga Mg O Mg Mg Mg O O O Ga O O Mg O O", "tags": "11010110011110111000000011111010111100011100100100101001100110111001000112222112122212121111211211121212221122211211221112111221122222221111221211111111111111111", "positions_angstrom": [[0.733, 5.593, 13.316], [6.372, 2.231, 12.538], [9.562, 9.841, 6.409], [9.903, 8.846, 12.239], [8.583, 8.67, 5.801], [9.822, 6.094, 13.964], [2.587, 1.507, 11.876], [3.155, 3.699, 7.964], [9.185, 4.072, 5.704], [4.848, 4.447, 10.826], [2.281, 0.202, 9.692], [0.122, 0.715, 11.059], [8.055, 8.108, 9.55], [2.905, 9.26, 7.696], [4.226, 8.856, 9.907], [5.579, 3.511, 9.704], [2.745, 9.231, 9.31], [1.441, 1.63, 7.399], [7.373, 2.01, 5.883], [2.531, 6.176, 7.414], [7.741, 3.559, 6.335], [5.068, 5.57, 7.693], [2.299, 7.861, 5.473], [6.284, 1.317, 8.155], [1.601, 1.318, 10.643], [1.421, 2.686, 9.709], [8.843, 9.543, 9.917], [4.738, 7.699, 12.11], [8.213, 0.316, 12.181], [8.574, 0.166, 7.426], [5.399, 8.834, 11.011], [7.752, 3.458, 7.99], [1.515, 6.489, 15.97], [6.774, 2.604, 9.033], [5.833, 6.51, 12.783], [6.862, 1.061, 11.587], [7.122, 0.737, 6.898], [2.515, 6.272, 5.796], [0.587, 4.054, 7.419], [7.436, 9.654, 18.511], [5.721, 10.368, 11.46], [3.747, 5.454, 9.894], [2.121, 0.061, 5.495], [1.067, 1.28, 5.83], [0.659, 9.216, 16.72], [4.037, 5.784, 5.319], [10.129, 0.573, 5.496], [1.838, 8.076, 9.991], [3.575, 5.255, 8.248], [0.416, 9.106, 6.92], [5.907, 5.456, 11.509], [7.108, 8.424, 6.5], [2.018, 2.256, 14.318], [5.492, 5.781, 6.133], [1.964, 9.177, 6.37], [6.723, 8.13, 10.495], [4.629, 2.721, 14.742], [1.657, 3.068, 8.136], [7.347, 8.009, 8.059], [0.538, 2.795, 14.093], [9.09, 6.968, 9.879], [6.373, 9.893, 6.34], [8.636, 6.301, 16.947], [3.884, 3.893, 11.96], [9.442, 10.122, 11.33], [0.985, 2.749, 5.121], [1.237, 5.369, 5.248], [7.472, 1.812, 10.256], [6.233, 7.219, 5.867], [6.572, 4.59, 5.807], [0.334, 4.105, 5.818], [1.273, 6.383, 12.025], [7.384, 4.403, 18.862], [2.364, 8.264, 21.058], [0.601, 3.331, 22.873], [4.113, 7.15, 21.345], [5.859, 5.744, 20.859], [0.532, 1.301, 18.996], [4.131, 1.706, 19.224], [7.617, 0.524, 22.81], [5.792, 0.341, 18.667], [4.109, 3.335, 22.872], [0.608, 0.522, 22.816], [4.107, 1.9, 21.347], [0.786, 7.929, 15.758], [0.613, 7.148, 21.352], [0.871, 3.178, 17.347], [7.605, 3.333, 22.869], [0.113, 3.512, 15.493], [0.568, 5.62, 16.966], [4.138, 9.667, 19.094], [2.483, 1.793, 17.32], [9.356, 4.483, 22.446], [9.875, 9.129, 17.788], [5.881, 5.729, 18.715], [2.352, 0.487, 20.861], [9.152, 0.364, 18.726], [2.838, 6.837, 16.884], [7.51, 3.07, 17.376], [2.355, 4.482, 22.446], [2.471, 0.455, 18.785], [5.857, 3.015, 21.051], [9.494, 5.548, 18.712], [4.106, 5.774, 22.813], [0.603, 1.897, 21.344], [4.12, 8.583, 22.873], [4.105, 8.33, 17.566], [4.059, 6.993, 19.176], [5.858, 4.484, 22.44], [7.613, 8.583, 22.871], [5.864, 8.267, 21.05], [7.832, 8.055, 17.22], [9.377, 3.777, 17.608], [9.356, 5.743, 20.866], [2.277, 5.644, 18.727], [9.732, 1.805, 13.878], [9.366, 9.736, 22.442], [9.367, 8.265, 21.058], [7.566, 1.661, 19.175], [2.068, 9.342, 17.587], [0.611, 6.822, 19.249], [0.618, 8.58, 22.879], [5.895, 7.33, 17.298], [4.118, 3.124, 17.646], [9.01, 0.311, 15.168], [7.608, 1.899, 21.34], [5.866, 9.732, 22.442], [5.63, 4.423, 16.929], [5.789, 1.854, 17.256], [5.861, 0.49, 20.859], [7.604, 5.776, 22.818], [7.613, 7.15, 21.346], [4.11, 0.524, 22.815], [2.354, 3.011, 21.061], [9.362, 0.49, 20.855], [2.35, 5.739, 20.863], [8.434, 8.863, 15.417], [5.077, 9.931, 16.756], [0.829, 4.214, 19.098], [7.713, 6.94, 19.198], [0.607, 5.772, 22.823], [2.365, 9.733, 22.447], [8.824, 1.305, 16.968], [9.355, 3.018, 21.053], [5.158, 5.723, 14.051], [0.134, 7.518, 10.838], [5.669, 4.283, 14.995], [8.867, 7.791, 13.628], [7.218, 0.976, 14.867], [5.435, 0.978, 15.468], [2.969, 6.923, 11.147], [9.275, 5.023, 15.576], [4.174, 4.481, 19.076], [2.573, 4.259, 17.109], [7.545, 3.827, 15.282], [3.39, 2.595, 13.142], [1.832, 5.807, 14.55], [0.434, 0.011, 15.836], [7.794, 2.507, 13.773], [7.148, 7.235, 13.193], [0.547, 3.996, 12.976]]}, "structure_after_r2SCAN": {"cell_angstrom": [10.5, 10.5, 28.0], "elements": "Si O Si O O O O O O Si O O Si O O O Si O O O Si O O O Si O O O O O Si O Si Si Si Si Si Si O O O O O Si Si O O O Si O O Si O Si Si O O Si O Si O O O O Si O O O O O Si O O O O Hf O O O O Hf O O Hf O Hf Hf O O O O O Hf O Hf O Hf O Hf Hf Hf O Hf O Hf O Hf O Hf O O Hf O O Hf O Hf O O O O O O Hf Hf Hf Hf O O O O Hf O O O O O O O O O Hf O O O Mg Ga Mg O Mg Mg Mg O O O Ga O O Mg O O", "tags": "11010110011110111000000011111010111100011100100100101001100110111001000112222112122212121111211211121212221122211211221112111221122222221111221211111111111111111", "positions_angstrom": [[0.744, 5.779, 13.168], [6.388, 2.364, 12.429], [9.562, 9.841, 6.409], [9.967, 8.932, 12.151], [8.583, 8.67, 5.801], [9.828, 6.274, 13.79], [2.628, 1.601, 11.861], [3.155, 3.699, 7.964], [9.185, 4.072, 5.704], [4.895, 4.515, 10.786], [2.361, 0.316, 9.672], [0.161, 0.795, 11.028], [8.104, 8.168, 9.512], [2.905, 9.26, 7.696], [4.37, 9.046, 9.772], [5.605, 3.522, 9.706], [2.84, 9.35, 9.291], [1.441, 1.63, 7.399], [7.373, 2.01, 5.883], [2.531, 6.176, 7.414], [7.741, 3.559, 6.335], [5.068, 5.57, 7.693], [2.299, 7.861, 5.473], [6.284, 1.317, 8.155], [1.641, 1.396, 10.629], [1.415, 2.752, 9.711], [8.879, 9.621, 9.87], [4.767, 7.837, 11.994], [8.264, 0.37, 12.192], [8.574, 0.166, 7.426], [5.471, 8.96, 10.928], [7.752, 3.458, 7.99], [1.443, 6.803, 15.759], [6.789, 2.608, 9.022], [5.84, 6.658, 12.662], [6.924, 1.145, 11.569], [7.122, 0.737, 6.898], [2.515, 6.272, 5.796], [0.587, 4.054, 7.419], [7.365, 10.01, 18.259], [5.787, 10.46, 11.46], [3.776, 5.5, 9.873], [2.121, 0.061, 5.495], [1.067, 1.28, 5.83], [0.585, 9.53, 16.471], [4.037, 5.784, 5.319], [10.129, 0.573, 5.496], [1.961, 8.208, 9.999], [3.575, 5.255, 8.248], [0.416, 9.106, 6.92], [5.955, 5.561, 11.426], [7.108, 8.424, 6.5], [1.929, 2.436, 14.237], [5.492, 5.781, 6.133], [1.964, 9.177, 6.37], [6.804, 8.221, 10.497], [4.534, 3.0, 14.672], [1.657, 3.068, 8.136], [7.347, 8.009, 8.059], [0.488, 3.03, 13.941], [9.161, 7.044, 9.807], [6.373, 9.893, 6.34], [8.542, 6.656, 16.703], [3.917, 4.027, 11.934], [9.484, 10.207, 11.271], [0.985, 2.749, 5.121], [1.237, 5.369, 5.248], [7.55, 1.834, 10.22], [6.233, 7.219, 5.867], [6.572, 4.59, 5.807], [0.334, 4.105, 5.818], [1.308, 6.518, 11.878], [7.31, 4.759, 18.648], [2.283, 8.647, 20.807], [0.52, 3.713, 22.622], [4.032, 7.533, 21.093], [5.777, 6.127, 20.608], [0.463, 1.671, 18.756], [4.045, 2.058, 18.975], [7.536, 0.906, 22.558], [5.713, 0.679, 18.436], [4.028, 3.717, 22.62], [0.526, 0.904, 22.564], [4.025, 2.282, 21.095], [0.724, 8.242, 15.504], [0.532, 7.53, 21.1], [0.766, 3.449, 17.166], [7.523, 3.716, 22.618], [0.03, 3.786, 15.304], [0.47, 5.965, 16.746], [4.053, 10.013, 18.869], [2.414, 2.089, 17.074], [9.274, 4.866, 22.195], [9.818, 9.463, 17.551], [5.79, 6.058, 18.466], [2.27, 0.87, 20.61], [9.086, 0.69, 18.472], [2.76, 7.151, 16.675], [7.459, 3.386, 17.192], [2.273, 4.865, 22.195], [2.395, 0.786, 18.542], [5.775, 3.398, 20.8], [9.414, 5.922, 18.47], [4.024, 6.157, 22.561], [0.521, 2.28, 21.093], [4.038, 8.965, 22.622], [4.005, 8.666, 17.348], [3.981, 7.352, 18.944], [5.776, 4.867, 22.189], [7.531, 8.966, 22.62], [5.782, 8.65, 20.798], [7.702, 8.389, 16.979], [9.295, 4.149, 17.38], [9.274, 6.126, 20.614], [2.188, 5.961, 18.488], [9.658, 2.114, 13.654], [9.284, 10.118, 22.191], [9.285, 8.648, 20.806], [7.508, 2.012, 18.934], [1.99, 9.673, 17.338], [0.538, 7.188, 19.004], [0.536, 8.963, 22.627], [5.789, 7.642, 17.053], [4.022, 3.447, 17.376], [8.938, 0.592, 14.897], [7.527, 2.282, 21.089], [5.784, 10.115, 22.19], [5.557, 4.752, 16.731], [5.73, 2.182, 17.049], [5.779, 0.873, 20.608], [7.522, 6.158, 22.567], [7.531, 7.533, 21.094], [4.028, 0.906, 22.563], [2.273, 3.394, 20.81], [9.28, 0.873, 20.603], [2.268, 6.122, 20.612], [8.351, 9.163, 15.182], [5.031, 10.247, 16.556], [0.731, 4.558, 18.875], [7.63, 7.316, 18.947], [0.526, 6.155, 22.572], [2.283, 10.116, 22.195], [8.837, 1.648, 16.738], [9.274, 3.4, 20.801], [5.038, 5.94, 13.881], [0.21, 7.65, 10.716], [5.603, 4.553, 14.841], [8.869, 7.974, 13.509], [7.181, 1.346, 14.753], [5.385, 1.263, 15.288], [3.024, 6.986, 11.104], [9.216, 5.313, 15.416], [4.076, 4.826, 18.815], [2.448, 4.554, 16.889], [7.478, 4.16, 15.098], [3.311, 2.785, 13.094], [1.83, 6.06, 14.39], [0.353, 0.315, 15.573], [7.762, 2.873, 13.626], [7.158, 7.319, 13.155], [0.616, 4.191, 12.807]]}, "run_times": ["melt and quench of 2 cells with the learned potential PET-MAD, 64 runs (161 atoms): 2,047 to 5,762 s each on 4 vCPUs (AMD EPYC, Intel Xeon).", "r²SCAN relaxation, 128 runs (161 atoms): 95 to 1,109 s each on 16 vCPUs (AMD EPYC, Intel Xeon).", "HSE06 single point, 4 runs (161 atoms): 437 to 727 s each on 16 vCPUs (AMD EPYC, Intel Xeon)."]}